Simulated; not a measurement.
{"formula": "Mn5C2", "space_group": "C2/c", "property": "magnetic ordering temperature, exchange couplings and magnons", "method": {"name": "r²SCAN linear response, with a classical Monte Carlo", "program": "The DFT code and UppASD 6.0.2"}, "notes": ["The spins are turned slightly, with all the electrons free to relax, and the energy is mapped on E = −Σ J e·e over pairs of unit vectors, so a positive J favours parallel spins.", "The model leaves out anisotropy, which can hold a collinear order against a small gain.", "The Curie–Weiss temperature is much rougher than an ordering temperature, and can have the wrong sign where couplings compete.", "A coupling's neighbours are the number of such pairs that an atom of its first site has, on average.", "An element's sites are numbered as they come in the structure.", "The remaining notes are on the crystal's structure and ground state.", "r²SCAN can give a metal moments that are too large, or that the real one lacks, and can choose the wrong order.", "r²SCAN's large moments on Mn made several metals' volumes over 5% too large in our tests."], "caution": "Some of these results are doubtful; see the notes after them.", "values": {"curie_temperature_K": null, "mean_field_temperature_K": null, "curie_weiss_temperature_K": -649, "model_keeps_the_order": false, "magnon_bandwidth_meV": null, "mean_spins_with_what_they_induce_μB": {"Mn1": 1.88, "Mn2": 3.15, "Mn3": 2.85}, "chief_couplings": [{"pair": "Mn1–Mn3", "distance_Å": 2.45, "neighbours": 2, "spins": "parallel", "J_meV": 6.7}, {"pair": "Mn3–Mn3", "distance_Å": 2.61, "neighbours": 1, "spins": "parallel", "J_meV": 21.0}, {"pair": "Mn3–Mn3", "distance_Å": 2.67, "neighbours": 2, "spins": "parallel", "J_meV": -9.9}, {"pair": "Mn3–Mn3", "distance_Å": 3.86, "neighbours": 1, "spins": "parallel", "J_meV": 30.6}, {"pair": "Mn2–Mn3", "distance_Å": 2.63, "neighbours": 1, "spins": "opposed", "J_meV": -32.7}, {"pair": "Mn2–Mn3", "distance_Å": 2.69, "neighbours": 1, "spins": "opposed", "J_meV": -28.2}, {"pair": "Mn2–Mn3", "distance_Å": 2.75, "neighbours": 1, "spins": "opposed", "J_meV": -71.0}, {"pair": "Mn2–Mn3", "distance_Å": 2.75, "neighbours": 1, "spins": "opposed", "J_meV": -40.9}, {"pair": "Mn2–Mn3", "distance_Å": 2.78, "neighbours": 1, "spins": "opposed", "J_meV": 25.4}, {"pair": "Mn1–Mn2", "distance_Å": 2.72, "neighbours": 2, "spins": "opposed", "J_meV": -54.4}, {"pair": "Mn1–Mn2", "distance_Å": 2.72, "neighbours": 2, "spins": "opposed", "J_meV": -34.8}, {"pair": "Mn2–Mn2", "distance_Å": 2.74, "neighbours": 2, "spins": "parallel", "J_meV": 22.3}]}, "structure": {"cell": {"a": 11.878, "b": 4.714, "c": 5.213, "beta": 97.23}, "sites": [["Mn", "4e", 0, 0.0834, 0.25], ["Mn", "8f", 0.1017, 0.4117, 0.9188], ["Mn", "8f", 0.2082, 0.0835, 0.3123], ["C", "8f", 0.104, 0.186, 0.5817]], "relaxed_in": "r²SCAN", "starting_structure": "a measured one from the Crystallography Open Database"}, "ground_state": {"method": "r²SCAN", "program": "dft", "energy_above_hull_meV_per_atom": 78, "magnetic_order": "ferrimagnetic"}, "notes_on_the_results": {"notes": ["In this calculation it is a metal.", "All of one atom's couplings add up to: Mn1 +90.9, Mn2 +155, Mn3 +106 meV. In such a sum each counts as positive where it favours this order. The model fades them out between 12 and 24 Å, and each sum is of the faded ones, though the chief couplings are given whole. Couplings that aren't listed change these sums markedly. In the model, parallel spins lie 147 meV per spin above this order, with the structure held.", "Cooled in UppASD, the model ends in a spiral or canted state, 68 meV per spin below this order. That gain is 52.8% of the cooled state's energy. In that state the Mn2–Mn3 pairs at 2.78 Å that are opposed in this order have a mean cosine of +0.69, and the Mn2–Mn3 pairs at 5.40 Å that are opposed in this order have a mean cosine of +0.72.", "In a classical Monte Carlo (UppASD) the cooled state orders at 560 K, against 1010 K in mean field. Since that state isn't the collinear order that was calculated, neither of its temperatures is given as a value. Couplings from small turns may not hold so far from the calculated order, so they suggest only that turning some spins would lower it. In a ferrimagnet the Curie–Weiss temperature describes only the susceptibility far above the transition, and says little about the transition itself.", "The response is on a k-mesh of 720 points, with a smearing of 0.1 eV.", "A metal's distant couplings converge slowly. In our test on 142 metals of up to 16 atoms, by the force theorem, a k-mesh 1.5 times as fine, with the couplings faded out by 36 Å, changed the mean-field temperature by a median 1%. It changed those stiffnesses and magnon speeds that we would give as values by a median 3%, and one in ten by over 14%, and it reversed the order's stability against small turns in 9 of the metals.", "The remaining notes are on the crystal's structure and ground state.", "Its volume ends 7% larger than in the measured structure from which it began, which is beyond the usual error."]}, "run_times": {"this_property": ["r²SCAN single point (14 atoms, 100 k-points, spin-polarised, light settings): 40 s on 4 vCPUs (Intel Xeon).", "r²SCAN single point with exchange couplings (14 atoms, 720 k-points, spin-polarised): 35 min on 16 vCPUs (Intel Xeon).", "UppASD, classical Heisenberg Monte Carlo temperature scan with the model's ground state (10 spins and 19,990 couplings per cell, supercells of some thousands of spins): 13 min on 4 vCPUs (AMD EPYC).", "Together these used 10 vCPU-hours."]}}